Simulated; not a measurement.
{"formula": "CoP2O6", "space_group": "C2/c", "property": "relaxed structure and formation energy", "method": {"name": "r²SCAN+U (U = 2.3 eV on Co)", "program": "dft", "known_error": "On oxides and halides with a U in our tests, it missed measured formation enthalpies by 0.03 eV per atom and volumes by 1% on average. Its competing phases and elements may have used any of our builds. Put on one zero, their energies agreed within 0.13 meV per atom in nine of ten, but about one magnetic run in fifty ended in another state."}, "notes": ["A learned potential took the relaxation's first steps, and DFT finished it. No distortion of lower symmetry was looked for, except any that an order of spins or orbitals brings, so the crystal may be unstable against one.", "The hull is built from a list of measured and predicted phases of these elements, in the same method. Most of those were relaxed by a learned potential and then loosely by DFT, which in a few left the potential's cell as it was.", "The energies of the metals with a U, and of O₂, F₂ and Cl₂, each have a shift that is fitted to measured formation enthalpies.", "A label such as O1 counts that element's sites, in the structure's order.", "A crystal with this formula and space group has been made, but this one began from another, predicted structure, and needn't have the same arrangement of atoms.", "The formation energy is relative to Co's fitted energy, black P (measured enthalpies usually start from red P or else from white P, which lies higher) and O₂'s fitted energy.", "Its gap is called direct or indirect in the zone of the magnetic cell, which is twice as large as the crystal's primitive cell and folds its bands.", "In our tests on oxides, the gap in r²SCAN with a U missed measured ones by 0.5 eV on average, and was about as often too wide as too narrow.", "r²SCAN+U can choose the wrong magnetic order, or give one to a crystal that really has none."], "caution": "Some of these results are doubtful; see the notes after them.", "structure": {"cell": {"a": 9.793, "b": 8.872, "c": 4.994, "beta": 108.43}, "sites": [["Co", "4e", 0, 0.1127, 0.25], ["P", "8f", 0.2118, 0.4106, 0.2398], ["O", "8f", 0.15, 0.2571, 0.1921], ["O", "8f", 0.127, 0.0713, 0.6597], ["O", "8f", 0.1467, 0.4946, 0.4565]], "relaxed_in": "r²SCAN+U (U = 2.3 eV on Co)", "before_relaxation": {"source": "a calculated one from the Alexandria database", "space_group": "C2/c", "cell": {"a": 10.795, "b": 10.775, "c": 4.801, "beta": 115.33}, "sites": [["Co", "4e", 0, 0.2009, 0.25], ["P", "8f", 0.2156, 0.4166, 0.2867], ["O", "8f", 0.1253, 0.3062, 0.1482], ["O", "8f", 0.1317, 0.0985, 0.5864], ["O", "8f", 0.1693, 0.4718, 0.5398]]}}, "values": {"formation_energy_eV_per_atom": -2.233, "energy_above_hull_meV_per_atom": 0, "band_gap_eV": 3.79, "gap_is_direct": false, "least_direct_gap_eV": 3.8, "density_g_per_cm3": 3.5, "volume_Å3_per_atom": 11.44, "magnetic_order": "antiferromagnetic", "kind_of_order_is_decided_in_this_method": true, "net_moment_μB_per_formula_unit": 0.0, "dimensions_of_bonding": 3, "is_polar": false, "nearest_neighbours_Å": {"P–O": 1.48, "Co–O": 2.04}, "neighbours": {"Co": "6 O (2 at 2.04, 2 at 2.06 and 2 at 2.18 Å) [CoO₆ octahedron, angles 82 to 102°]", "P": "4 O (1 at 1.48, 1 at 1.51 and 2 at 1.60 Å)", "O1": "1 P at 1.48 Å and 1 Co at 2.04 Å (P–O–Co 146°)", "O2": "1 P at 1.51 Å and 2 Co at 2.06 and 2.18 Å", "O3": "2 P at 1.60 Å (135° apart)"}, "shortest_distances_of_other_pairs_Å": {"Co–Co": 3.2}, "lowest_mixture_of_other_formulas": [{"formula": "CoP4O11", "space_group": "P2_1/c", "share_of_atoms": 0.593, "formation_energy_eV_per_atom": -2.236, "structure_is_from": "the Materials Project"}, {"formula": "Co2P2O7", "space_group": "P2_1/c", "share_of_atoms": 0.407, "formation_energy_eV_per_atom": -2.133, "structure_is_from": "the Materials Project"}], "energy_above_that_mixture_meV_per_atom": -39}, "notes_on_the_results": {"notes": ["The crystal's relaxation moved far from the starting structure.", "Through its 6 O, Co shares edges with 2 Co, and corners with 6 P. Through its 4 O, P shares corners with 3 Co and 2 P (P–O–P 135°).", "Another structure of this formula, a measured one (COD 1542153) in space group C2/c too, lies 2 meV per atom above the crystal, which counts as a tie, and its volume is about 4% larger.", "Occupations of the d shells' natural orbitals, out of 1 for each spin, with U = 2.3 eV on Co: Co, majority 1.00 × 3, 0.99 × 2 and minority 1.00, 0.99, 0.09 × 2, 0.04.", "The electrons with a U may settle in several states, and this is the lowest that a search found in this cell."]}, "run_times": {"relaxation_and_ground_state": ["The learned potential PET-OMat, first guess at the structure, which DFT may not use (18 atoms): 12 s on 4 vCPUs (AMD EPYC).", "r²SCAN+U single point, 11 runs: from 10 s (18 atoms, 48 k-points, light settings) to 30 s (18 atoms, 48 k-points, spin-polarised, light settings) on 4 vCPUs (AMD EPYC), summing to 3.3 min.", "r²SCAN+U single point, 18 runs (spin-polarised): from 8 s (36 atoms, 24 k-points, light settings) to 24 s (36 atoms, 112 k-points) on 16 vCPUs (AMD EPYC), summing to 4.7 min.", "r²SCAN+U search for the lowest filling of the orbitals, 2 runs (spin-polarised, light settings): 16 s (36 atoms, 6 k-points) and 64 s (18 atoms, 12 k-points) on 4 vCPUs (AMD EPYC).", "r²SCAN+U relaxation, 2 runs (18 atoms, spin-polarised): 8 s (48 k-points, 2 steps) and 21 s (45 k-points, 12 steps) on 16 vCPUs (AMD EPYC).", "r²SCAN+U single point with band energies, 2 runs (36 atoms, 112 k-points, spin-polarised): 44 s (bands at 20 k-points) and 48 s (bands at 68 k-points) on 16 vCPUs (AMD EPYC).", "Together these used 2.1 vCPU-hours."]}}